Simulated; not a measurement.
{"material": "amorphous SiO₂/largely crystalline HfO₂ with an oxide layer of 50% Ge and 50% Li, at 3.6×10¹⁴ cations/cm²", "family": "thinner and thicker dipole layers between amorphous silica and largely crystalline hafnia", "design": {"dopant": "Li", "codopant": "Ge", "share": 50, "cations": 4}, "added_cations_1e14_per_cm2": {"Ge": 1.81, "Li": 1.81}, "method": "Learned potentials made this structure. NEP89 quenched the two films, and PET-MAD relaxed them, and then, with every mass set to 25 u, melted the middle of the stack at 5000 K, held it at 3200 K for 4.5 ps, cooled it to 1400 K in 9 ps and then to 100 K, and relaxed it. r²SCAN at 500 eV (PAW, Γ point, dipole correction) then relaxed it for up to 12 steps, towards 0.12 eV/Å. Atoms tagged 0 stayed where the potentials put them, and those tagged 2 moved as one body. The undoped stacks' and crystalline oxides' values were calculated beforehand in the DFT code, with the same PAW files. A threshold shift is the vacuum step of a blank, which is the same stack with a layer of HfO₂, less this stack's. The blank's layer has as many cations as this one. What HSE06 adds to the blank is taken from a blank with eight. No cell was tested for whether bonds still join the silica to the hafnia.", "check_against_measurements": "At this dose the method failed its check. With La, Al and Y, mean shifts from the blank were 0.165 V off, where predicting no shift gives 0.166, though the three came out in the measured order. From the stack with no layer, which wasn't the check's zero, they were 0.05 V off. The measured values were interpolated or scaled from other doses, and the other elements and quantities are unchecked at this one. No measured shift was compared for Ge. No measured shift was compared for Li.", "limits": "There is no silicon channel, gate metal or fixed charge, and the layer was put at the interface by hand. The potentials have no explicit long-range electrostatics. PET-MAD's energies favour large dipoles more than r²SCAN's do, so it probably exaggerates differences between layers. The slab's free faces can set its gap. The melt's height is fixed by an assumed volume for each oxide, which the added thickness mostly repeats.", "note": "This is one small glass. Its step scatters from glass to glass by 0.6 to 1.2 V, depending on the layer, so only the mean of many is a prediction. A state's shares are as the DFT code divides it among the atoms, and another division would give other shares.", "zero_of_the_shifts": "The blank only adds HfO₂ to HfO₂, which should shift nothing, yet its vacuum step lies 0.21 ± 0.05 V from that of the stack with no layer, for an unknown cause. So the zero of these shifts is unsure by about that much, and those from the blank were mostly more negative than the measured ones.", "threshold_shift_of_all_cells_V": {"mean": -0.476, "standard_error": 0.076, "cells": 126, "mean_from_the_stack_with_no_layer": -0.257}, "r2SCAN": {"vacuum_step_hafnia_less_silica_eV": -0.876, "slab_gap_eV": 4.25, "highest_filled_state_shares": {"Si": 0.0, "O": 0.95, "Hf": 0.05, "Ge": 0.0, "Li": 0.0}, "lowest_empty_state_shares": {"Si": 0.0, "O": 0.39, "Hf": 0.61, "Ge": 0.0, "Li": 0.0}, "threshold_shift_V": -1.097, "largest_force_left_eV_per_angstrom": 0.145, "dopants": {"Ge": {"effective_coordination_number": 3.96, "oxygen_bond_angstrom": 1.76, "share_of_its_oxygens_on_Si": 0.25, "share_of_its_oxygens_on_Hf": 0.75}, "Li": {"effective_coordination_number": 2.68, "oxygen_bond_angstrom": 1.971, "share_of_its_oxygens_on_Si": 0.43, "share_of_its_oxygens_on_Hf": 0.86}}, "Si_O_Si_bridges": 44, "oxygens_on_one_Si": 8, "O_O_bonds": 0}, "structure_from_the_learned_potentials": {"cell_angstrom": [10.5, 10.5, 27.0], "elements": "Si O O O O O Si Si Si O O Si O O O O Si O Si O O Si Si O O O Si O O Si O O Si Si O Si O Si O O Si Si Si O O O O O Si O O O O O O O O O Si O O O Si O Si O Si O O O Si O Hf Hf Hf O O O O O O O O O O O O Hf Hf Hf O O Hf Hf Hf O Hf Hf O Hf Hf O O O O O Hf O O O Hf Hf O Hf O O O Hf O Hf O O O O O O O O Hf O O O O O O Hf Hf Hf O Hf O O O O Ge O O O Li O Li O Ge", "tags": "111000101110100101011000000101000111100011001001010100101011011010010101222211222112211111121122212121211122111121112212211112222212212122211122111111111", "positions_angstrom": [[9.422, 5.11, 11.391], [9.067, 5.086, 9.816], [4.602, 10.204, 9.91], [1.648, 9.165, 5.611], [3.771, 7.743, 5.233], [7.476, 1.032, 5.874], [3.436, 2.575, 12.563], [8.667, 5.42, 8.287], [6.666, 4.554, 12.175], [4.129, 3.874, 13.234], [6.485, 3.678, 10.819], [5.131, 8.196, 6.02], [0.539, 8.948, 12.269], [7.151, 5.95, 8.167], [3.136, 3.356, 7.176], [6.818, 8.46, 12.392], [9.757, 3.975, 6.265], [9.916, 3.696, 11.967], [4.71, 3.02, 7.148], [4.473, 2.042, 11.393], [1.729, 4.4, 9.362], [0.182, 9.459, 6.227], [2.316, 7.725, 5.929], [6.136, 0.165, 7.896], [9.752, 8.157, 5.89], [8.655, 4.036, 7.453], [6.038, 0.501, 6.336], [2.283, 10.128, 10.857], [9.465, 2.635, 5.459], [2.554, 4.507, 10.759], [4.958, 1.707, 6.21], [1.26, 6.576, 5.51], [10.224, 6.617, 6.075], [3.641, 9.228, 10.773], [5.544, 5.753, 12.448], [5.068, 3.097, 10.265], [9.113, 7.659, 13.555], [5.891, 5.716, 7.178], [1.317, 1.88, 8.478], [0.708, 3.971, 6.982], [6.086, 9.98, 9.34], [3.966, 5.476, 12.939], [0.189, 0.71, 8.637], [9.818, 6.382, 7.646], [8.942, 8.369, 10.933], [0.458, 9.828, 7.803], [9.933, 0.17, 5.511], [7.2, 10.495, 10.501], [9.016, 1.282, 6.227], [2.147, 3.198, 11.682], [6.062, 6.858, 6.004], [10.378, 0.319, 10.169], [9.345, 1.273, 7.848], [4.539, 5.926, 8.07], [3.524, 7.833, 9.879], [2.402, 7.455, 7.539], [10.427, 6.348, 11.694], [9.585, 5.311, 5.336], [0.814, 10.369, 11.479], [4.086, 4.359, 10.307], [4.741, 8.423, 7.591], [4.164, 8.928, 12.272], [9.878, 7.814, 12.157], [5.104, 2.772, 8.693], [7.417, 8.889, 10.972], [5.697, 9.625, 5.514], [1.774, 3.389, 8.047], [2.765, 5.731, 11.824], [5.662, 4.224, 6.578], [7.968, 5.557, 12.119], [3.788, 7.325, 8.346], [6.555, 8.413, 9.635], [4.272, 4.532, 21.327], [7.772, 9.784, 21.345], [6.022, 1.867, 20.23], [7.772, 0.752, 19.953], [8.946, 4.971, 15.184], [7.372, 2.59, 15.94], [6.024, 8.49, 21.715], [4.273, 3.279, 19.742], [7.776, 8.533, 19.76], [5.714, 0.188, 14.35], [3.138, 9.619, 14.732], [6.02, 5.679, 21.76], [6.019, 0.433, 21.766], [2.55, 2.406, 18.122], [5.889, 1.802, 18.104], [0.611, 2.847, 13.561], [4.107, 8.904, 17.736], [2.108, 5.786, 15.516], [5.988, 7.354, 17.996], [4.272, 0.751, 19.945], [7.168, 7.178, 13.916], [0.856, 3.32, 17.643], [4.272, 9.786, 21.342], [0.772, 0.753, 19.946], [0.772, 4.533, 21.333], [5.134, 6.038, 16.529], [4.275, 8.531, 19.759], [6.188, 0.966, 16.183], [7.771, 4.531, 21.331], [9.428, 2.229, 14.385], [2.522, 0.436, 21.763], [5.8, 9.711, 17.164], [6.406, 5.43, 15.012], [9.82, 2.084, 17.863], [2.524, 7.122, 20.24], [9.519, 3.24, 21.706], [8.145, 10.419, 16.613], [0.623, 5.195, 17.001], [4.464, 3.154, 17.65], [9.687, 6.53, 16.221], [9.525, 8.492, 21.716], [7.621, 8.624, 17.555], [3.425, 7.226, 16.968], [5.521, 7.997, 14.724], [7.773, 6.007, 19.947], [9.522, 1.87, 20.234], [0.775, 7.294, 15.397], [9.524, 7.123, 20.241], [2.524, 5.68, 21.76], [2.82, 10.263, 17.412], [2.649, 1.745, 13.68], [9.268, 7.387, 18.0], [3.502, 4.661, 16.529], [2.524, 3.24, 21.698], [0.768, 3.28, 19.749], [9.523, 0.435, 21.767], [2.522, 1.869, 20.229], [7.772, 3.28, 19.745], [3.636, 6.289, 14.267], [9.522, 5.68, 21.761], [0.774, 6.004, 19.946], [1.345, 4.578, 14.198], [0.773, 8.53, 19.759], [9.655, 1.167, 16.033], [0.772, 9.786, 21.341], [6.023, 7.122, 20.239], [6.021, 3.238, 21.7], [2.503, 0.789, 15.732], [5.797, 4.64, 17.633], [7.908, 7.598, 15.836], [4.274, 6.005, 19.942], [2.522, 8.492, 21.713], [4.678, 9.343, 13.93], [4.317, 1.84, 16.047], [0.415, 1.072, 12.434], [0.599, 10.43, 15.562], [1.209, 8.922, 14.576], [1.091, 2.409, 15.828], [9.33, 1.806, 11.469], [7.005, 3.49, 13.336], [7.542, 3.982, 14.951]]}, "structure_after_r2SCAN": {"cell_angstrom": [10.5, 10.5, 27.0], "elements": "Si O O O O O Si Si Si O O Si O O O O Si O Si O O Si Si O O O Si O O Si O O Si Si O Si O Si O O Si Si Si O O O O O Si O O O O O O O O O Si O O O Si O Si O Si O O O Si O Hf Hf Hf O O O O O O O O O O O O Hf Hf Hf O O Hf Hf Hf O Hf Hf O Hf Hf O O O O O Hf O O O Hf Hf O Hf O O O Hf O Hf O O O O O O O O Hf O O O O O O Hf Hf Hf O Hf O O O O Ge O O O Li O Li O Ge", "tags": "111000101110100101011000000101000111100011001001010100101011011010010101222211222112211111121122212121211122111121112212211112222212212122211122111111111", "positions_angstrom": [[9.448, 5.202, 11.359], [9.09, 5.128, 9.799], [4.609, 10.18, 9.937], [1.648, 9.165, 5.611], [3.771, 7.743, 5.233], [7.476, 1.032, 5.874], [3.477, 2.569, 12.529], [8.667, 5.42, 8.287], [6.68, 4.63, 12.027], [4.158, 3.895, 13.171], [6.517, 3.749, 10.684], [5.131, 8.196, 6.02], [0.526, 9.04, 12.29], [7.151, 5.95, 8.167], [3.136, 3.356, 7.176], [6.761, 8.541, 12.283], [9.757, 3.975, 6.265], [9.923, 3.805, 11.94], [4.71, 3.02, 7.148], [4.53, 2.056, 11.368], [1.726, 4.418, 9.338], [0.182, 9.459, 6.227], [2.316, 7.725, 5.929], [6.136, 0.165, 7.896], [9.752, 8.157, 5.89], [8.655, 4.036, 7.453], [6.038, 0.501, 6.336], [2.246, 10.129, 10.762], [9.465, 2.635, 5.459], [2.564, 4.516, 10.716], [4.958, 1.707, 6.21], [1.26, 6.576, 5.51], [10.224, 6.617, 6.075], [3.595, 9.232, 10.764], [5.522, 5.794, 12.271], [5.09, 3.116, 10.241], [9.09, 7.673, 13.5], [5.891, 5.716, 7.178], [1.317, 1.88, 8.478], [0.708, 3.971, 6.982], [6.08, 9.995, 9.332], [3.979, 5.484, 12.84], [0.189, 0.71, 8.637], [9.818, 6.382, 7.646], [8.96, 8.424, 10.912], [0.458, 9.828, 7.803], [9.933, 0.17, 5.511], [7.192, 10.541, 10.463], [9.016, 1.282, 6.227], [2.189, 3.201, 11.636], [6.062, 6.858, 6.004], [10.343, 0.243, 10.118], [9.345, 1.273, 7.848], [4.539, 5.926, 8.07], [3.53, 7.828, 9.881], [2.402, 7.455, 7.539], [10.46, 6.436, 11.642], [9.585, 5.311, 5.336], [0.792, 10.426, 11.41], [4.093, 4.363, 10.272], [4.741, 8.423, 7.591], [3.974, 8.968, 12.321], [9.901, 7.882, 12.128], [5.104, 2.772, 8.693], [7.445, 8.947, 10.899], [5.697, 9.625, 5.514], [1.774, 3.389, 8.047], [2.77, 5.758, 11.751], [5.662, 4.224, 6.578], [7.962, 5.662, 12.029], [3.788, 7.325, 8.346], [6.608, 8.442, 9.565], [4.126, 4.628, 20.96], [7.626, 9.88, 20.978], [5.876, 1.963, 19.863], [7.626, 0.848, 19.586], [8.912, 5.046, 14.994], [7.418, 2.617, 15.698], [5.877, 8.586, 21.348], [4.127, 3.375, 19.375], [7.63, 8.629, 19.393], [5.722, 0.262, 14.107], [3.314, 9.693, 15.053], [5.874, 5.775, 21.393], [5.872, 0.529, 21.399], [2.383, 2.436, 17.672], [5.803, 1.937, 17.79], [0.659, 2.915, 13.413], [3.924, 9.028, 17.298], [2.016, 5.937, 15.312], [5.838, 7.438, 17.639], [4.126, 0.847, 19.578], [7.104, 7.214, 13.726], [0.697, 3.495, 17.332], [4.125, 9.882, 20.975], [0.625, 0.849, 19.579], [0.626, 4.629, 20.966], [4.995, 6.157, 16.203], [4.128, 8.627, 19.392], [6.136, 1.062, 15.959], [7.624, 4.627, 20.964], [9.365, 2.214, 14.042], [2.376, 0.532, 21.396], [5.697, 9.858, 16.964], [6.354, 5.464, 14.741], [9.682, 2.235, 17.545], [2.377, 7.218, 19.872], [9.372, 3.336, 21.339], [8.057, 10.477, 16.31], [0.505, 5.372, 16.709], [4.364, 3.289, 17.328], [9.617, 6.731, 15.88], [9.379, 8.588, 21.349], [7.475, 8.714, 17.268], [3.243, 7.275, 16.726], [5.467, 8.024, 14.622], [7.626, 6.103, 19.58], [9.375, 1.966, 19.867], [0.756, 7.474, 15.117], [9.377, 7.219, 19.874], [2.378, 5.776, 21.393], [2.587, 10.373, 17.434], [2.672, 1.729, 13.615], [9.177, 7.516, 17.671], [3.329, 4.77, 16.362], [2.377, 3.336, 21.331], [0.621, 3.376, 19.382], [9.377, 0.531, 21.4], [2.376, 1.965, 19.862], [7.625, 3.376, 19.378], [3.704, 6.302, 14.178], [9.376, 5.776, 21.394], [0.627, 6.1, 19.579], [1.366, 4.696, 13.969], [0.626, 8.626, 19.392], [9.527, 1.258, 15.762], [0.626, 9.882, 20.974], [5.876, 7.218, 19.872], [5.875, 3.334, 21.332], [2.384, 0.994, 15.81], [5.745, 4.691, 17.185], [7.781, 7.667, 15.593], [4.127, 6.101, 19.575], [2.376, 8.588, 21.346], [4.647, 9.421, 13.901], [4.268, 1.939, 15.779], [0.453, 1.156, 12.33], [0.557, 10.576, 15.4], [1.204, 9.126, 14.424], [0.929, 2.571, 15.542], [8.878, 1.993, 12.213], [7.053, 3.526, 13.142], [7.506, 4.066, 14.78]]}, "run_times": ["melt and quench of 2 cells with the learned potential PET-MAD, 64 runs (153 atoms): 1,897 to 5,195 s each on 4 vCPUs (AMD EPYC, Intel Xeon).", "r²SCAN relaxation, 127 runs (153 atoms): 91 to 842 s each on 16 vCPUs (AMD EPYC, Intel Xeon).", "HSE06 single point, 4 runs (153 atoms): 380 to 517 s each on 16 vCPUs (AMD EPYC)."]}